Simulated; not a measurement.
{"formula": "Sc3Zr", "space_group": "P2_1/m", "property": "relaxed structure and formation energy", "method": {"name": "r²SCAN", "program": "dft", "known_error": "On alloys and other crystals with few anions or none in our tests, it missed measured formation enthalpies by 0.05 eV per atom and volumes by 1.5% on average. Its competing phases and elements may have used any of our builds. Put on one zero, their energies agreed within 0.13 meV per atom in nine of ten, but about one magnetic run in fifty ended in another state."}, "notes": ["A learned potential took the relaxation's first steps, and DFT finished it. No distortion of lower symmetry was looked for, except any that an order of spins or orbitals brings, so the crystal may be unstable against one.", "The hull is built from a list of measured and predicted phases of these elements, in the same method. Most of those were relaxed by a learned potential and then loosely by DFT, which in a few left the potential's cell as it was.", "In our tests the cohesive energies of 22 transition metals missed by 0.4 eV per atom on average, and a compound carries its elements' errors in proportion.", "The states at the Fermi level are averaged over about 0.1 eV.", "A label such as Sc1 counts that element's sites, in the structure's order.", "The formation energy is relative to hcp Sc (ferromagnetic in r²SCAN, unlike the real metal; the moments lower that metal by about 40 meV per Sc atom) and ω-Zr (lower in r²SCAN than its usual form).", "r²SCAN can give a metal moments that are too large, or that the real one lacks, and can choose the wrong order."], "caution": "Some of these results are doubtful; see the notes after them.", "structure": {"cell": {"a": 7.73, "b": 3.28, "c": 7.756, "beta": 94.96}, "sites": [["Sc", "2e", 0.0766, 0.25, 0.1629], ["Sc", "2e", 0.1712, 0.25, 0.5866], ["Sc", "2e", 0.5884, 0.25, 0.6746], ["Zr", "2e", 0.6576, 0.25, 0.0797]], "relaxed_in": "r²SCAN", "before_relaxation": {"source": "a calculated one from the Alexandria database", "space_group": "P2_1/m", "cell": {"a": 7.667, "b": 3.276, "c": 7.71, "beta": 95.97}, "sites": [["Sc", "2e", 0.0816, 0.25, 0.1635], ["Sc", "2e", 0.169, 0.25, 0.5862], ["Sc", "2e", 0.5815, 0.25, 0.6727], ["Zr", "2e", 0.6629, 0.25, 0.0855]]}}, "values": {"formation_energy_eV_per_atom": 0.003, "energy_above_hull_meV_per_atom": 9, "cohesive_energy_eV_per_atom": 4.44, "band_gap_eV": 0.0, "states_at_fermi_level_per_eV_per_atom": 0.81, "unenhanced_sommerfeld_coefficient_mJ_per_K2_per_mol_of_atoms": 1.9, "density_g_per_cm3": 3.83, "volume_Å3_per_atom": 24.49, "magnetic_order": "ferromagnetic", "kind_of_order_is_decided_in_this_method": false, "net_moment_μB_per_formula_unit": 1.65, "dimensions_of_bonding": 3, "is_polar": false, "nearest_neighbours_Å": {"Zr–Zr": 3.1, "Sc–Zr": 3.14, "Sc–Sc": 3.16}, "neighbours": {"Sc1": "9 Sc at 3.16 to 3.30 Å and 3 Zr (1 at 3.25 and 2 at 3.33 Å) [anticuboctahedron]", "Sc2": "10 Sc (1 at 3.24, 4 at 3.28 and 5 at 3.30 Å) and 2 Zr at 3.25 Å [anticuboctahedron]", "Sc3": "3 Zr (1 at 3.14 and 2 at 3.25 Å) and 9 Sc at 3.23 to 3.35 Å [anticuboctahedron]", "Zr": "4 Zr (2 at 3.10 and 2 at 3.28 Å) and 8 Sc (1 at 3.14, 5 at 3.25 and 2 at 3.33 Å) [anticuboctahedron]"}, "lowest_mixture_of_other_formulas": [{"formula": "Sc", "share_of_atoms": 0.719}, {"formula": "ScZr8", "space_group": "P6/mmm", "share_of_atoms": 0.281, "formation_energy_eV_per_atom": -0.02, "structure_is_by_analogy": true}], "energy_above_that_mixture_meV_per_atom": 9}, "notes_on_the_results": {"notes": ["Another structure of this formula, one from OQMD in space group Pmmn, lies 20 meV per atom above the crystal.", "The magnetic order is undecided, since the lowest states are too close to rank with confidence."]}, "run_times": {"relaxation_and_ground_state": ["The learned potential PET-MAD, first guess at the structure, which DFT may not use (8 atoms): 9 s on 4 vCPUs (Intel Xeon).", "r²SCAN single point, 8 runs (8 atoms): from 13 s (48 k-points, spin-polarised) to 1.8 min (180 k-points, spin-polarised, light settings) on 4 vCPUs (Intel Xeon), summing to 6.0 min.", "r²SCAN single point, 21 runs (spin-polarised): from 5 s (8 atoms, 192 k-points, light settings) to 3.8 min (16 atoms, 96 k-points, light settings) on 16 vCPUs, summing to 13 min.", "r²SCAN relaxation, 2 runs (spin-polarised): 14 s (8 atoms, 192 k-points, 5 steps) and 70 s (16 atoms, 224 k-points, 4 steps) on 16 vCPUs.", "r²SCAN single point with band energies (8 atoms, 448 k-points, bands at 336 k-points, spin-polarised): 51 s on 16 vCPUs (Intel Xeon).", "Together these used 4.4 vCPU-hours."]}}